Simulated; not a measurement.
{"what": "the S 2p, Si 2p and O 1s XPS lines at a defect", "defect": "a dangling bond on Si, backed by three Si (a model of the Pb1 centre)", "passivant": "SH", "place": "1.1 Å into the Si from interface 2, Si(001) under Si₄O₅N₂", "stack": "Si₄O₅N₂ on Si(001)", "series": ["XPS lines: one dangling bond's passivants (at H122, a dangling bond on Si, backed by three Si (a model of the Pb1 centre)) in a stack of Si₄O₅N₂ on Si(001), by the passivant"], "model": "The clean cell has 236 atoms and is 11.5 × 11.5 Å in the plane. It repeats 18 Å of Si and 11 Å of amorphous Si₄O₅N₂, with no vacuum. In the plane the Si has r²SCAN's lattice constant (a = 5.444 Å). The film is one small, fully bonded network of about 2.4 g/cm³, which stands in for the glass. The channel's atoms with one, two and three bonds to O or N number 4, 4 and 1 at interface 1, and 4, 5 and 3 at interface 2. The cell is one of 48 networks that were annealed by switching bonds under a model of springs, with six H atoms on chosen sorts of site. The learned potential PET-MAD relaxed the lowest, and r²SCAN chose among eight for a low energy, a clean gap, a small field in the channel and a usual density. The cell was aged until 47 anneals and pushes with PET-MAD proposed nothing that r²SCAN put 0.01 eV lower. r²SCAN then relaxed its atoms and its period. A real interface has many local structures, and this is only one.", "method": "XPS binding energies by ΔSCF in VASP 6.6.1, with plane waves to 420 eV and PAW potentials, in the screened hybrid HSE06, the meta-GGA r²SCAN and the GGA PBEsol, each self-consistent. A binding energy is the total energy with one core electron taken from one atom, less the ground state's, with the atoms held. The valence electrons relax about the hole. The hole is spherical and has no spin, and the other core electrons are frozen, so there are no multiplets, spin–orbit splittings, satellites or widths. The structures were relaxed beforehand in our DFT code's HSE06. The runs have the one k-point (¼, ¼, ¼). The electron leaves the cell, and the hole's periodic images are removed by this study's own solution of Komsa and Pasquarello's model, with the layers' calculated optical permittivities. That leaves a lone hole at its nearest interface, with the thick layer on each side going on for ever, and with any layer of under 8.5 Å between them as it is. No layer has free carriers. The defect has the lowest form that a search found near its site, from starts that were built by rule or proposed by learned potentials. It's named as it was built, and its bonds show what it became. Only a few of the added and near atoms have a hole. Most near ones were picked for a bond to an added atom or for the largest change of their potential in our DFT code, so they aren't typical. Each charge has the spin that a search for lower electronic states found in our DFT code, and keeps it with the hole. Of the charges that stayed at the defect, those given are up to three that HSE06 has lowest as the Fermi level crosses the gap of Si, with the one at its top, and the neutral one of a bare O vacancy. None under −4 was tried, and those over +4 only for some impurities and added protons. The defect's own images are removed by that model too, with static permittivities, and its cell is lined up with the clean stack at the far atoms. The PAW files are H, N, O, S_GW and Si_GW. VASP's warning from BRMIX comes once, as a charged cell's run starts from neutral atoms' densities, and is harmless there. Where mixing didn't settle, a run went on by direct minimisation, and any error from FEXCP is that first try's.", "known_errors": "Against measurements, this study's HSE06 values (r²SCAN's at metals) were off on average by 0.32 eV (28.4%) in 55 shifts of atoms at interfaces or defects (with the right sign in 50 of the 51 of 0.3 eV or more), 0.33 eV (12.1%) in 16 shifts between layers (with the right sign in 16 of the 16 of 0.3 eV or more) and 0.42 eV (42% of a typical shift of 1 eV) in 38 lines counted from another element's or from a metal's Fermi level. Our marks are 25% with nine right signs in ten for each of the first two groups, and 0.5 eV for the third. By those, the first misses. Without GeO₂'s values, whose miss led us to change Ge's PAW file, the first group was 0.29 eV (26.6%) off, and the first misses. 49 more measured values have no calculated one. A measured peak's assignment to a bonding is itself often inferred, and some were measured on another shell, as Ga's and Ge's 3d. Of the shifts in the first two groups, Si's 36 were 0.20 eV (10.8%) off; O's 12 were 0.50 eV (32.1%) off. As a test of the frozen core, HSE06's shifts between gas molecules were set against all-electron ΔSCF in PySCF: S 2p was, on average over 2 shifts, 0.52 eV (7%) too large; Si 2p was, on average over 5 shifts, 0.26 eV (12%) too large; O 1s was, on average over 15 shifts, 0.02 eV (1%) off. In r²SCAN, a cell of twice the area moved six shifts in three clean stacks by up to 0.04 eV (4% of a shift of 1 eV), and a 4 × 4 mesh of k-points by up to 0.01. A shift between two layers includes this model's interface dipole. Its error can only be judged from the band offsets, which have the functional's own error too. Over this study's defects the size checks average 0.02, 0.03 and 0.07 eV at charges 0, ±1 and ±2 (about 9, 3 and 6% of the initial-state changes), though far-reaching forms have none. At ±3 and ±4, where few have one, the correction for the defect's images averages 0.4 eV (25%). No higher charge has one, so those are the least sure. ", "conventions": "A shift is positive where the binding energy is higher, and counts from a layer's mean line in the clean stack: Si 2p from that of the Si and O 1s from that of the amorphous Si₄O₅N₂. A mean line is that of the layer's regular inner atoms, with their mean initial state and the mean screening of up to three of them. A shift's initial-state part is that of the core's Kohn–Sham level in the ground state, and its final-state part is the rest, which comes from how the hole is screened. Each binding energy is calculated as a difference from the same line in a gas, and put on an absolute scale by the measured S 2p₃/₂ at 170.2 eV in H₂S (as given in Jolly, Lawrence Berkeley Laboratory report LBL-2565, 1974), Si 2p at 107.3 eV in SiH₄ (as given in Ozaki, arXiv:1607.05544, 2016) and O 1s at 539.9 eV in H₂O (as given in Huang, J. Chem. Theory Comput., 20, 7990, 2024). A shift uses no measured value. The valence edge of Si is its bulk's, at the layer's middle in the clean stack, in each functional's own bands, and a crystal's includes spin–orbit coupling. Its distance from this cell's last filled level is our DFT code's, with r²SCAN's for PBEsol. A measurement from the Fermi level is higher by that level's height over the edge. An IAO charge is an atom's charge in our DFT code's intrinsic atomic orbitals, in HSE06, without the hole. Atoms keep their numbers in the clean stack. A depth counts from the plane that divides two layers, which an interface's own atoms can lie on either side of. Both interfaces are Si(001) under Si₄O₅N₂. Added atoms follow the last. A change is an atom's binding energy with the defect, less its own in the clean stack. Places in Å count from the defect's centre, with z across the layers.", "mean_lines_of_the_clean_stack": [{"line": "Si 2p", "layer": "Si", "inner_atoms": 81, "of_which_a_hole_counts_in_the_mean": 1, "shift_eV": "the zero", "Si 2p binding energy from the valence edge of Si, eV": {"HSE06": 99.16, "r²SCAN": 99.3, "PBEsol": 99.62}, "standard_deviation_of_their_initial_state_shifts_in_PBEsol_eV": 0.12, "slope_of_the_layer's_initial_state_shifts_along_z_in_PBEsol_eV_per_nm": 0.03, "part of the line that is screening by the other layers, in the continuum model, eV": 0.02}, {"line": "Si 2p", "layer": "amorphous Si₄O₅N₂", "inner_atoms": 14, "of_which_a_hole_counts_in_the_mean": 3, "shift_eV": {"HSE06": 3.64, "r²SCAN": 3.76, "PBEsol": 3.39}, "Si 2p binding energy from the valence edge of Si, eV": {"HSE06": 102.8, "r²SCAN": 103.06, "PBEsol": 103.01}, "standard_deviation_of_their_initial_state_shifts_in_PBEsol_eV": 0.24, "slope_of_the_layer's_initial_state_shifts_along_z_in_PBEsol_eV_per_nm": -0.26, "part of the line that is screening by the other layers, in the continuum model, eV": -0.2}, {"line": "O 1s", "layer": "amorphous Si₄O₅N₂", "inner_atoms": 17, "of_which_a_hole_counts_in_the_mean": 3, "shift_eV": "the zero", "O 1s binding energy from the valence edge of Si, eV": {"HSE06": 532.01, "r²SCAN": 532.35, "PBEsol": 532.5}, "standard_deviation_of_their_initial_state_shifts_in_PBEsol_eV": 0.14, "slope_of_the_layer's_initial_state_shifts_along_z_in_PBEsol_eV_per_nm": -0.26, "part of the line that is screening by the other layers, in the continuum model, eV": -0.19}], "the_same_atoms_in_the_clean_stack": [{"atom": "Si2", "place": "1.0 Å into the Si from interface 2", "bonds_angstrom": {"H122": 1.471, "Si3": 2.328, "Si10": 2.329, "Si11": 2.342}, "iao_charge": 0.04, "Si 2p shift, eV": {"HSE06": -0.09, "r²SCAN": -0.06, "PBEsol": -0.11}, "parts_of_PBEsol's_shift_eV": {"initial_state": -0.45, "final_state": 0.34}}, {"atom": "O232", "place": "0.6 Å into the amorphous Si₄O₅N₂ from interface 2", "bonds_angstrom": {"Si184": 1.603, "Si3": 1.604}, "bond_angles_degrees": [163], "iao_charge": -0.9, "O 1s shift, eV": {"HSE06": -0.67, "r²SCAN": -0.65, "PBEsol": -0.65}, "parts_of_PBEsol's_shift_eV": {"initial_state": -0.12, "final_state": -0.53}}], "with_the_defect": [{"charge": "0", "net_spin_moment_mu_B": 0, "Fermi levels at which our DFT code's HSE06 has it lowest of the charges that stayed at the defect, in eV over the valence edge of Si where that layer comes nearest, in a gap of 1.13 eV": [0.0, 1.13], "place": "0.4 Å into the Si from interface 2", "new_bonds_angstrom": {"Si2–S237": 2.13, "S237–H238": 1.33}, "atoms_with_a_hole": [{"atom": "S237", "which": "added", "place": "0.4 Å into the amorphous Si₄O₅N₂ from interface 2", "bonds_angstrom": {"H238": 1.334, "Si2": 2.134}, "bond_angles_degrees": [93], "iao_charge": -0.17, "S 2p₃/₂ binding energy from the valence edge of Si, eV": {"HSE06": 161.45, "r²SCAN": 161.71, "PBEsol": 161.92}}, {"atom": "Si2", "which": "bonded to the added S", "place": "1.3 Å into the Si from interface 2", "bonds_angstrom": {"S237": 2.134, "Si10": 2.31, "Si3": 2.33, "Si11": 2.344}, "iao_charge": 0.09, "Si 2p shift, eV": {"HSE06": 0.22, "r²SCAN": 0.23, "PBEsol": 0.18}, "parts_of_PBEsol's_shift_eV": {"initial_state": -0.06, "final_state": 0.24}, "change_eV": {"HSE06": 0.31, "r²SCAN": 0.29, "PBEsol": 0.29}, "parts_of_PBEsol's_change_eV": {"initial_state": 0.39, "final_state": -0.1}}, {"atom": "O232", "which": "3.5 Å from the defect's centre", "place": "0.6 Å into the amorphous Si₄O₅N₂ from interface 2", "bonds_angstrom": {"Si3": 1.603, "Si184": 1.609}, "bond_angles_degrees": [164], "iao_charge": -0.9, "O 1s shift, eV": {"HSE06": -0.56, "r²SCAN": -0.54, "PBEsol": -0.55}, "parts_of_PBEsol's_shift_eV": {"initial_state": 0.01, "final_state": -0.56}, "change_eV": {"HSE06": 0.11, "r²SCAN": 0.11, "PBEsol": 0.1}, "parts_of_PBEsol's_change_eV": {"initial_state": 0.13, "final_state": -0.03}}], "near_atoms_angstrom": {"S237": [0.15, 0.3, -0.75], "H238": [-1.03, 0.51, -0.17], "Si2": [0.88, -0.82, 0.91], "Si10": [0.42, 1.02, 2.24], "O233": [-2.18, -1.33, -0.3], "Si4": [0.4, 2.84, 0.8], "O219": [-1.08, 2.94, 0.03], "Si172": [-2.08, -1.57, -1.91], "O214": [-1.74, -0.21, -2.73], "Si3": [3.13, -0.93, 0.32], "O230": [1.86, 2.86, 0.0], "Si11": [0.31, -2.97, 1.65], "O208": [0.89, -0.96, -3.16], "O232": [3.35, -0.08, -1.02], "O195": [2.04, 1.38, -2.7], "Si8": [-3.59, -1.1, 0.58], "Si16": [-3.43, 1.05, 1.57], "Si9": [-2.72, 2.93, 0.14], "Si166": [1.26, 0.49, -3.78], "O121": [3.66, -2.45, 0.24], "Si23": [2.18, -2.92, 3.13]}, "PBEsol's initial-state changes of the near atoms' lines, with no hole, eV": {"Si2 2p": 0.39, "Si10 2p": -0.07, "O233 1s": 0.0, "Si4 2p": 0.01, "O219 1s": -0.03, "Si172 2p": 0.03, "O214 1s": -0.02, "Si3 2p": 0.11, "O230 1s": -0.07, "Si11 2p": 0.05, "O208 1s": -0.03, "O232 1s": 0.13, "O195 1s": -0.01, "Si8 2p": 0.05, "Si16 2p": 0.09, "Si9 2p": 0.02, "Si166 2p": 0.03, "O121 1s": 0.07, "Si23 2p": 0.07}}], "agreement_of_the_functionals_on_the_changes": {"margin": 0.1, "all methods": {"on_each_atom's_sign": {"agree": 1, "disagree": 0, "too_close_to_tell": 1}, "on_each_pair's_order": {"agree": 1, "disagree": 0}}, "r²SCAN against HSE06": {"on_each_atom's_sign": {"agree": 2, "disagree": 0}, "on_each_pair's_order": {"agree": 1, "disagree": 0}, "mean_difference": -0.01, "mean_absolute_difference_as_percent_of_the_mean_size": 4.8, "mean_absolute_difference_in_changes_between_atoms_as_percent_of_their_mean_size": 10.0}, "PBEsol against HSE06": {"on_each_atom's_sign": {"agree": 1, "disagree": 0, "too_close_to_tell": 1}, "on_each_pair's_order": {"agree": 1, "disagree": 0}, "mean_difference": -0.015, "mean_absolute_difference_as_percent_of_the_mean_size": 7.1, "mean_absolute_difference_in_changes_between_atoms_as_percent_of_their_mean_size": 5.0}}, "median minutes for one hole on 32 CPUs, with each functional starting from the last one's orbitals": {"PBEsol": 2.8, "r²SCAN": 3.6, "HSE06": 15.1}, "run_times": ["single points of the ground state in VASP, in PBEsol, then r²SCAN, then HSE06, 2 runs (236 to 237 atoms): 1,782 to 2,153 s each on 32 vCPUs (AMD EPYC).", "single points with a core hole in VASP, in PBEsol, then r²SCAN, then HSE06, 12 runs (236 to 237 atoms): 923 to 1,903 s each on 32 vCPUs (AMD EPYC, Intel Xeon)."]}